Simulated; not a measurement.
{"formula": "Ba2Pd2Ga", "space_group": "Fdd2", "property": "plasma frequency and Fermi velocity", "method": {"name": "r²SCAN", "program": "The DFT code and BoltzTraP2 26.3.1", "known_error": "In our tests on 28 metals, its plasma frequencies missed the measured ones by 13% in the median and were mostly too high, most of all in the magnets Fe and FeSn, at 1.7 and 2.6 times the measured."}, "notes": ["BoltzTraP2 interpolated the bands from 372 irreducible k-points. The sums over the Fermi surface are at 300 K, without spin–orbit coupling. The plasma frequency is Drude's, unscreened. All electrons are taken to have one mean free path λ, which isn't calculated. Correlations that make electrons heavier are left out."], "structure": {"cell": {"a": 10.725, "b": 16.057, "c": 6.213}, "sites": [["Ba", "16b", 0.0804, 0.1997, 0], ["Pd", "16b", 0.0908, 0.1292, 0.4929], ["Ga", "8a", 0, 0, 0.2824]], "relaxed_in": "r²SCAN", "starting_structure": "a calculated one, made by putting other elements into a structure from the Materials Project or the Crystallography Open Database and relaxing it with the learned potential PET-OMat"}, "values": {"plasma_frequency_eV": 2.27, "rms_fermi_velocity_1e5_m_per_s": 2.87, "resistivity_times_mean_free_path_1e-16_ohm_m2": 30.1, "lowest_plasma_frequency_eV": 1.9, "highest_plasma_frequency_eV": 2.48, "resistivity_times_mean_free_path_along_best_axis_1e-16_ohm_m2": 25.2, "resistivity_times_mean_free_path_along_worst_axis_1e-16_ohm_m2": 40.3}, "ground_state": {"method": "r²SCAN", "program": "dft", "energy_above_hull_meV_per_atom": 20, "magnetic_order": "none"}, "notes_on_the_results": {"notes": ["The plasma frequency is 2.48 eV along b, 2.39 along a and 1.90 along c, with a root mean square of 2.27. On their own k-mesh, these sums have 0.64 states per eV and atom at the Fermi level.", "The resistivity times λ is 25.2 × 10⁻¹⁶ Ω m² along a, 28.5 along b and 40.3 along c, with a harmonic mean of 30.1."]}, "run_times": {"this_property": ["r²SCAN single point with band energies, 5 runs (10 atoms, 192 k-points): from 14 s (bands at 60 k-points) to 40 s (bands at 372 k-points) on 16 vCPUs, summing to 2.7 min.", "BoltzTraP2, band interpolation and Boltzmann transport, 3 runs (10 atoms, 6 bands): from 4 s (60 irreducible k-points) to 4 s (372 irreducible k-points) on 4 vCPUs (AMD EPYC), summing to 12 s.", "Together these used 45 vCPU-minutes."]}}